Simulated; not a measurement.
{"formula": "RbBiCl14", "space_group": "P1", "property": "Bader charges", "method": {"name": "r²SCAN+rVV10, with Bader's analysis of the density", "program": "our DFT code", "known_error": "In our tests on over 100 crystals, our DFT code's and VASP's mean charges of an element differed by 0.01 e in the median, and by about 0.3 e at most, in perchlorates, where our DFT code's match a calculation with all the electrons."}, "notes": ["Sites are numbered by element in the order of the structure's list, and are given only where an element's atoms differ by 0.05 e or more.", "A Bader charge is not an oxidation state: in a salt it's usually smaller, and in an alloy it also counts how the atoms share the space.", "Our own script averages the atoms' charges, and gives any maximum of the density on a bond between two like atoms of a non-metal or metalloid to those atoms.", "The values leave out spin–orbit coupling.", "The remaining notes are on the crystal's structure and ground state.", "The gap of a halide in r²SCAN+rVV10 is typically 25 to 35% too narrow, by our tests."], "caution": "The crystal's structure or ground state is in some doubt; see the notes after the results.", "values": {"mean_charges_e": {"Rb": 0.9, "Bi": 1.71, "Cl": -0.19}, "charges_of_unlike_sites_e": {"Cl1": -0.09, "Cl2": -0.07, "Cl3": -0.06, "Cl4": -0.55, "Cl5": 0.0, "Cl6": -0.56, "Cl7": -0.03, "Cl8": -0.51, "Cl9": -0.04, "Cl10": -0.02, "Cl11": -0.03, "Cl12": -0.06, "Cl13": -0.56, "Cl14": -0.03}, "mean_basin_volumes_Å3": {"Rb": 28.9, "Bi": 22.3, "Cl": 28.9}}, "structure": {"cell": {"a": 8.79, "b": 8.949, "c": 8.636, "alpha": 82.14, "beta": 64.01, "gamma": 50.38}, "sites": [["Rb", "1a", 0, 0, 0], ["Bi", "1a", 1.1018, 0.4382, 0.2612], ["Cl", "1a", 0.0993, 0.2093, 0.6086], ["Cl", "1a", 0.0522, 0.7935, 0.6556], ["Cl", "1a", -0.0881, 0.1827, 0.3931], ["Cl", "1a", 0.2963, 0.0807, 0.1028], ["Cl", "1a", 0.1476, 0.318, 0.7584], ["Cl", "1a", 0.4454, 0.3317, 0.2584], ["Cl", "1a", 0.547, 0.6206, 0.9233], ["Cl", "1a", 0.1993, 0.5037, 0.954], ["Cl", "1a", 0.5628, 0.6967, 0.6889], ["Cl", "1a", 0.7477, 0.9033, -0.1469], ["Cl", "1a", 0.6203, 0.748, 0.3169], ["Cl", "1a", 0.4897, 0.6259, 0.3011], ["Cl", "1a", 0.8541, 0.8323, 0.3529], ["Cl", "1a", 0.6256, 0.2816, 0.6127]], "relaxed_in": "r²SCAN+rVV10", "starting_structure": "a calculated one from the Alexandria database"}, "ground_state": {"method": "r²SCAN+rVV10", "program": "our DFT code", "energy_above_hull_meV_per_atom": 47, "magnetic_order": "none"}, "notes_on_the_results": {"notes": ["The remaining notes are on the crystal's structure and ground state.", "The crystal's relaxation moved far from the starting structure."]}, "run_times": {"this_property": ["Our DFT code, r²SCAN+rVV10 single point with Bader charges (16 atoms, 100 k-points): 39 s on 16 vCPUs (Intel Xeon)."]}}